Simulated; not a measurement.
{"series": "The B step (close-packed, with a triangular microfacet) on fcc Co(111)", "what_changes": "the terraces' width", "about": "These values are gathered from the members' own records, and the series may have further members that aren't given here. A pair of members is compared in the methods that have both. The methods disagree on it if two put it in opposite orders, each by more than any stated margin, and it's otherwise too close to tell if one is within that margin. Signs are counted likewise. A percentage is null where the mean size is within the margin. Agreement between methods doesn't show that they're right.", "quantities": [{"quantity": "the step's energy, in meV/Å", "methods_and_checks": ["Single points in VASP on PBEsol's structures, each stretched to the method's own bulk lattice, at 0 K and with no reconstruction. The slabs are about 18 Å thick, with 0.3 eV of smearing. The method missed our check against 13 measured step energies: r²SCAN+rVV10 was within 20% on Cu, Ag, Pt and Pb, but far off on TiN(111) and Nb(110). Its dipoles were 28% and 76% under two measured ones. For cobalt, r²SCAN+rVV10 may be unreliable. Unlike PBEsol, RPBE and the LDA, it puts the fcc crystal below the hcp one in our runs, and its energies of steps on fcc Co(100) are 53 to 71% above PBEsol's."], "members": [{"member": "4.9 Å, on (331)", "r²SCAN+rVV10": 178.2, "PBEsol": 191.4, "RPBE": 149.1, "LDA": 206.1}, {"member": "7.1 Å, on (221)", "r²SCAN+rVV10": 177.4, "PBEsol": 190.4, "RPBE": 149.2, "LDA": 204.0}, {"member": "9.2 Å, on (553)", "r²SCAN+rVV10": 175.0, "PBEsol": 190.9, "RPBE": 149.2, "LDA": 205.4}, {"member": "13.4 Å, on (775)", "r²SCAN+rVV10": 178.1, "PBEsol": 191.1, "RPBE": 149.9, "LDA": 205.2}], "agreement": {"margin": 3.0, "all methods": {"on_each_member's_sign": {"agree": 4, "disagree": 0}, "on_each_pair's_order": {"agree": 0, "disagree": 0, "too_close_to_tell": 6}}, "PBEsol against r²SCAN+rVV10": {"on_each_member's_sign": {"agree": 4, "disagree": 0}, "on_each_pair's_order": {"agree": 0, "disagree": 0, "too_close_to_tell": 6}, "mean_difference": 13.8, "mean_absolute_difference_as_percent_of_the_mean_size": 7.8, "mean_absolute_difference_in_changes_between_members_as_percent_of_their_mean_size": null}, "RPBE against r²SCAN+rVV10": {"on_each_member's_sign": {"agree": 4, "disagree": 0}, "on_each_pair's_order": {"agree": 0, "disagree": 0, "too_close_to_tell": 6}, "mean_difference": -27.8, "mean_absolute_difference_as_percent_of_the_mean_size": 15.7, "mean_absolute_difference_in_changes_between_members_as_percent_of_their_mean_size": null}, "LDA against r²SCAN+rVV10": {"on_each_member's_sign": {"agree": 4, "disagree": 0}, "on_each_pair's_order": {"agree": 0, "disagree": 0, "too_close_to_tell": 6}, "mean_difference": 28.0, "mean_absolute_difference_as_percent_of_the_mean_size": 15.8, "mean_absolute_difference_in_changes_between_members_as_percent_of_their_mean_size": null}}}, {"quantity": "the step's dipole, in debye for each period", "methods_and_checks": ["Single points in VASP on PBEsol's structures, each stretched to the method's own bulk lattice, at 0 K and with no reconstruction. The slabs are about 18 Å thick, with 0.3 eV of smearing. The method missed our check against 13 measured step energies: r²SCAN+rVV10 was within 20% on Cu, Ag, Pt and Pb, but far off on TiN(111) and Nb(110). Its dipoles were 28% and 76% under two measured ones. For cobalt, r²SCAN+rVV10 may be unreliable. Unlike PBEsol, RPBE and the LDA, it puts the fcc crystal below the hcp one in our runs, and its energies of steps on fcc Co(100) are 53 to 71% above PBEsol's."], "members": [{"member": "4.9 Å, on (331)", "r²SCAN+rVV10": 0.194, "PBEsol": 0.191, "RPBE": 0.186, "LDA": 0.182}, {"member": "7.1 Å, on (221)", "r²SCAN+rVV10": 0.21, "PBEsol": 0.211, "RPBE": 0.201, "LDA": 0.192}, {"member": "9.2 Å, on (553)", "r²SCAN+rVV10": 0.213, "RPBE": 0.198, "LDA": 0.192}, {"member": "13.4 Å, on (775)", "r²SCAN+rVV10": 0.215, "PBEsol": 0.209, "RPBE": 0.204, "LDA": 0.205}], "agreement": {"margin": 0.02, "all methods": {"on_each_member's_sign": {"agree": 4, "disagree": 0}, "on_each_pair's_order": {"agree": 0, "disagree": 0, "too_close_to_tell": 6}}, "RPBE against r²SCAN+rVV10": {"on_each_member's_sign": {"agree": 4, "disagree": 0}, "on_each_pair's_order": {"agree": 0, "disagree": 0, "too_close_to_tell": 6}, "mean_difference": -0.0107, "mean_absolute_difference_as_percent_of_the_mean_size": 5.2, "mean_absolute_difference_in_changes_between_members_as_percent_of_their_mean_size": null}, "LDA against r²SCAN+rVV10": {"on_each_member's_sign": {"agree": 4, "disagree": 0}, "on_each_pair's_order": {"agree": 1, "disagree": 0, "too_close_to_tell": 5}, "mean_difference": -0.0152, "mean_absolute_difference_as_percent_of_the_mean_size": 7.3, "mean_absolute_difference_in_changes_between_members_as_percent_of_their_mean_size": null}, "PBEsol against r²SCAN+rVV10": {"on_each_member's_sign": {"agree": 3, "disagree": 0}, "on_each_pair's_order": {"agree": 0, "disagree": 0, "too_close_to_tell": 3}, "mean_difference": -0.00267, "mean_absolute_difference_as_percent_of_the_mean_size": 1.6, "mean_absolute_difference_in_changes_between_members_as_percent_of_their_mean_size": null}}}]}